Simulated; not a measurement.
{"formula": "BaCu2Sn", "space_group": "P6_3/mmc", "property": "band gap", "method": {"name": "HSE06, without phonons or spin–orbit coupling", "program": "dft", "known_error": "In our tests HSE06 closed several narrow gaps, of up to 0.3 eV, and an optical one of 0.75 eV. A zero can also be false where the real crystal has a lower symmetry."}, "values": {"band_gap_eV": 0.0, "band_gap_with_spin_orbit_eV": null}, "structure": {"cell": {"a": 4.498, "c": 11.341}, "sites": [["Ba", "2c", "1/3", "2/3", 0.25], ["Cu", "4f", "1/3", "2/3", 0.5315], ["Sn", "2a", 0, 0, 0]], "relaxed_in": "r²SCAN", "starting_structure": "a calculated one from the Alexandria database"}, "ground_state": {"method": "r²SCAN", "program": "dft", "energy_above_hull_meV_per_atom": 138, "band_gap_eV": 0.0, "band_gap_with_spin_orbit_eV": 0.0, "magnetic_order": "none"}, "notes_on_the_results": {"notes": ["HSE06 with spin–orbit coupling wasn't run, since so plain a metal would have no gap with it either."]}, "run_times": {"this_property": ["HSE06 single point with band energies (8 atoms, 108 k-points, bands at 3 k-points): 32 s on 16 vCPUs (Intel Xeon)."]}}